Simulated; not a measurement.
{"defect": "Sb in place of Si", "place": "1.3 Å into the 4H-SiC from interface 2, the C face, (000-1), of 4H-SiC under SiO₂", "stack": "SiO₂ on the polar faces of 4H-SiC", "series": ["an impurity on one Si site of 4H-SiC (at atom Si28) in a stack of SiO₂ on the polar faces of 4H-SiC, by its element"], "model": "The clean cell has 282 atoms and is 11.1 × 11.1 Å in the plane. It repeats 15 Å of 4H-SiC and 11 Å of amorphous SiO₂, with no vacuum. In the plane the 4H-SiC has r²SCAN's lattice constant (a = 3.078 Å). The film is one small, fully bonded network of about 2.2 g/cm³, which stands in for the glass. Interface 1 has 11 Si–O bonds to the film, with one C adatom on three Si. Interface 2 has eight C–Si and three C–O bonds to the film. The cell is one of 48 networks that were annealed by switching bonds under a model of springs, with eight H atoms on chosen sorts of site. The learned potential PET-MAD relaxed the lowest, and r²SCAN chose among eight for a low energy, a clean gap, a small field in the channel and a usual density. The cell was aged until 47 anneals and pushes with PET-MAD proposed nothing that r²SCAN put 0.01 eV lower. r²SCAN then relaxed its atoms and its period. A real interface has many local structures, and this is only one.", "method": "Plane-wave PAW DFT in our DFT code, with waves that fade out about a cutoff of 510 eV and end at 561, the one k-point (¼, ¼, ¼) and 0.01 eV of Gaussian smearing. The meta-GGA r²SCAN and the screened hybrid HSE06 each relaxed all the atoms, at a fixed lattice. The learned potential PET-MAD, which knows no charge, relaxed 54 starts near this site and proposed 15 forms. Rough neutral single points, and then the relaxed states' orbitals, suggested which charges could be stable with the Fermi level between about -1.6 and 4.7 eV on HSE06's scale below. No charge past ±4 was tried, nor past ±2 in a cell that differs from the clean one only by an O atom or an added H. r²SCAN relaxed the likeliest forms, and some that were built by rule, with the charge +4, +3, +2, +1, 0 or −1. In each charge that it held, it also relaxed any new form among the lowest two that another learned potential found from those forms and 32 or more distortions. That search had two rounds, whose starts and forms are counted together, repeats included. The second had more and other distortions, and handed up to twice as many forms to r²SCAN. HSE06 relaxed the lowest of them and further starts, with the charge +1, 0 or −1. Each charge's lowest state was then solved again, in every functional, with a free spin and a search for lower electronic states. A charge counts only if it stays at the defect. Its periodic images are removed by this study's own solution of Komsa and Pasquarello's model, with a Gaussian charge and a fitted dipole between layers of calculated permittivity, lined up at the far atoms. As a check, HSE06 relaxed each state again in a cell of twice the area, without that search. A layer's band edges are calculated apart, in the same functional on a k-mesh, and lined up by the potential at its inner atoms. They are the bulk material's, and lack a thin layer's confinement, though a monolayer's are those of the lone sheet. A crystal's have r²SCAN's shift from spin–orbit coupling, which nothing else has, and a glass's lie in the tails of its bands. No energy has vibrations or temperature.", "known_errors": "Against 10 measured levels of dangling bonds at Si and SiC under SiO₂, HSE06 was 0.58 eV off on average (28% of the gap). That failed our check, as it did no better between like cases than predicting no change. On Si its +1/0 levels were on average 0.31 eV too low (28%), and its 0/−1 levels 0.13 eV too high (12%). On SiC those of a C adatom over a second-layer C, which may not be the measured centre, were 2.01 eV too high (62%). On the hollow site, which was tried afterwards, its +1/0 level was 0.43 eV too low (13%), and its 0/−1 level 0.92 eV too high (28%). Against 46 measured levels of main-group defects in bulk crystals, placed in the middle of such stacks' channels, HSE06 gave a value for 43, and was 0.13 eV off on average (7% of the gap). That missed our marks, but beat predicting no change between like cases. Against 24 measured levels of transition metals placed likewise, HSE06 was 0.18 eV off on average (13% of the gap). That passed our check. Against 9 measured levels in insulators, which are less surely assigned, HSE06 gave a value for 7, and was 0.54 eV off on average (8% of the insulator's calculated gap), mostly too low. That missed our marks, but beat predicting no change between like cases. Against 36 measured valence offsets at insulators, HSE06 was 0.73 eV off on average (36% of their size), mostly too low. That missed our marks, but beat predicting no change between like cases. HSE06's isotropic hyperfine couplings were a median of 22% from 9 measured ones. That missed our marks, but beat predicting no change between like cases. This stack's HSE06 barrier for holes from 4H-SiC into amorphous SiO₂, at its (0001) face, is 0.64 eV (23%) under the median of 4 laboratories' measurements, which span 1.1 eV. This stack's HSE06 barrier for electrons from the valence edge of 4H-SiC into amorphous SiO₂, at its (0001) face, is 0.72 eV (12%) under one laboratory's measurement. A 4×4 k-mesh moved r²SCAN's formation energies of seven defects by up to 0.03 eV (about 1%) in a stack on Si that is 12 Å wide, and a Si vacancy's by 0.18 eV (about 5%) in one of 11 Å. The search for forms had one round unless the method says two, and it can miss a lower one, above all in a glass. After one round, a harder search put some charge over 0.1 eV lower in r²SCAN in 18 of 70 random defects, by 0.55 eV on average (19% of those formation energies) and up to 1.3. After two, a third round did so in 8 of 50 others, by 0.47 eV on average (23% of those formation energies) and up to 1.0. A state with fewer than two unpaired electrons had our DFT code's light search for lower electronic states, and its standard one lowered none of 180 such states. In 139 defects, VASP's r²SCAN levels on the same structures differed by 0.02 eV on average (0.8% of the first layer's HSE06 gap).", "notes": ["In HSE06 these atoms have left their sites in the clean stack, by up to 1.6 Å: in charge −1, O271. The energies and levels of such a charge include that rearrangement.", "A cell of twice the area moves HSE06's energy of charge −1 by +0.21 eV, so the values aren't converged to better than that.", "At a level outside the gap of 4H-SiC, one of the two charges would in time give its carrier to those bands. It stays at the defect here, since this thin cell's gap is wider or its own atoms hold it."], "conventions": "Edges, levels and orbitals count from each functional's own valence edge of 4H-SiC, where that layer comes nearest to the defect. A formation energy has the Fermi level there, and exchanges atoms with rhombohedral Sb and Si. A solid element has its r²SCAN structure, a dense k-mesh, and no spin unless it's Cr, Mn, Fe, Co or Ni. Atoms keep their numbers in the clean stack. The near atoms' places count from the defect's centre, with z across the layers. Each is at its periodic image nearest that, so a bond may cross the cell's edge. An IAO charge is an atom's charge in our DFT code's intrinsic atomic orbitals. A distortion includes any shift of whole layers against each other, which so small a cell can exaggerate.", "the_site_in_the_clean_stack_in_HSE06": {"atoms": [{"atom": "Si28", "bonds_angstrom": ["C 1.874", "C 1.875", "C 1.882", "C 1.907"], "bond_angles_degrees": [106.0, 107.9, 110.0, 110.2, 110.8, 112.0], "iao_charge": 1.06}]}, "band_edges_eV": {"HSE06": {"4H-SiC": {"valence": 0.0, "conduction": 3.13}, "amorphous SiO₂": {"valence": -2.37, "conduction": 5.11}}, "HISS": {"4H-SiC": {"valence": 0.0, "conduction": 3.67}, "amorphous SiO₂": {"valence": -2.68, "conduction": 5.86}}, "TASK": {"4H-SiC": {"valence": 0.0, "conduction": 2.96}, "amorphous SiO₂": {"valence": -2.12, "conduction": 6.37}}, "r²SCAN": {"4H-SiC": {"valence": 0.0, "conduction": 2.6}, "amorphous SiO₂": {"valence": -1.93, "conduction": 4.43}}, "G₀W₀ from HSE06, in the bulk crystal, on HSE06's scale, with no like correction to the defect's levels": {"known_error": "G₀W₀'s edges aren't shown to be better than the hybrids'. It has no vertex terms or vibrations, its gap of Si is 1.41 eV, or 26% over the 1.12 measured at room temperature, and a start from r²SCAN made seven crystals' gaps 6 to 15% narrower.", "4H-SiC": {"valence": -0.68, "conduction": 3.01}}}, "lowest held charges as the Fermi level rises through the gap of 4H-SiC": {"HSE06": ["+1", "−1"], "HISS": ["+1", "−1"], "TASK": ["+1", "−1"], "r²SCAN": ["+1", "−1"]}, "charge_transition_levels": [{"charges": "+1/0", "eV": {"HSE06": 3.73, "HISS": 4.13, "TASK": 3.21, "r²SCAN": 3.06}, "against 4H-SiC": {"over the conduction edge": ["HSE06", "HISS", "TASK", "r²SCAN"]}, "in_HSE06": {"both_charges_can_be_the_lowest": false, "mass_weighted_distortion_angstrom_root_u": 4.7, "note": "The two charges differ in their bonds, so the distortion and any relaxation energy include that rebonding, which may have a barrier.", "from the edges of 4H-SiC, eV": {"over_valence": 3.73, "under_conduction": -0.59}, "from the edges of amorphous SiO₂, eV": {"over_valence": 6.09, "under_conduction": 1.38}, "at the fixed atoms of charge 0": {"vertical_level_eV": 0.78, "relaxation_energy_eV": 2.94}, "eV in a cell of twice the area": 3.74}}, {"charges": "+1/−1", "eV": {"HSE06": 2.29, "HISS": 2.67, "TASK": 1.9, "r²SCAN": 1.77}, "against 4H-SiC": {"in the gap": ["HSE06", "HISS", "TASK", "r²SCAN"]}, "in_HSE06": {"both_charges_can_be_the_lowest": true, "mass_weighted_distortion_angstrom_root_u": 11.4, "note": "The two charges differ in their bonds, so the distortion and any relaxation energy include that rebonding, which may have a barrier.", "from the edges of 4H-SiC, eV": {"over_valence": 2.29, "under_conduction": 0.85}, "from the edges of amorphous SiO₂, eV": {"over_valence": 4.66, "under_conduction": 2.82}, "eV in a cell of twice the area": 2.4}}, {"charges": "0/−1", "eV": {"HSE06": 0.85, "HISS": 1.22, "TASK": 0.59, "r²SCAN": 0.48}, "against 4H-SiC": {"in the gap": ["HSE06", "HISS", "TASK", "r²SCAN"]}, "in_HSE06": {"both_charges_can_be_the_lowest": false, "note": "The two charges differ in their bonds, so the distortion and any relaxation energy include that rebonding, which may have a barrier.", "from the edges of 4H-SiC, eV": {"over_valence": 0.85, "under_conduction": 2.28}, "from the edges of amorphous SiO₂, eV": {"over_valence": 3.22, "under_conduction": 4.25}, "at the fixed atoms of charge 0": {"vertical_level_eV": 3.7, "relaxation_energy_eV": 2.85}, "eV in a cell of twice the area": 1.06}}], "U = E(q+1) + E(q−1) − 2E(q), in eV, by q": {"0": {"HSE06": -2.87, "HISS": -2.91, "TASK": -2.63, "r²SCAN": -2.58}}, "charge_states": [{"charge": "+1", "formation_energy_eV": {"HSE06": 1.97, "HISS": 1.67, "r²SCAN": 2.49}, "in_HSE06": {"net_spin_moment_mu_B": 0, "atoms": [{"atom": "Sb283", "bonds_angstrom": {"C10": 2.045, "C15": 2.049, "C43": 2.055, "C14": 2.086}, "bond_angles_degrees": [106.7, 107.7, 109.0, 109.9, 110.5, 112.9], "iao_charge": 1.46}], "new_bonds_angstrom": {"C10–Sb283": 2.05, "C14–Sb283": 2.09, "C15–Sb283": 2.05, "C43–Sb283": 2.06}, "largest_move_of_a_host_atom_angstrom": {"within 5 Å": 0.21, "beyond": 0.06}, "included_correction_for_periodic_images_eV": 0.1, "near_atoms_angstrom": {"Sb283": [-0.01, 0.01, 0.03], "C15": [0.43, 1.89, -0.65], "C10": [-1.88, -0.48, -0.65], "C14": [1.45, -1.36, -0.56], "C43": [0.0, 0.02, 2.09], "O271": [1.56, -1.22, -1.96], "O262": [-0.38, 0.32, -2.91], "Si204": [0.25, 1.81, -2.51], "Si30": [2.15, 2.24, 0.09], "Si23": [-2.18, -2.21, 0.0], "Si196": [-1.8, -0.4, -2.52], "Si18": [3.07, -0.73, 0.14], "Si56": [-0.44, -1.74, 2.6], "Si26": [-3.06, 0.81, 0.04], "Si25": [0.88, -3.04, 0.09], "Si57": [-1.31, 1.3, 2.59], "Si59": [1.74, 0.51, 2.64]}}, "change of HSE06's formation energy in a cell of twice the area, eV": -0.02, "higher_forms_without_the_electronic_search": {"r²SCAN": [{"eV_higher": 1.43, "net_spin_moment_mu_B": 0, "new_bonds_angstrom": {"C10–Sb283": 2.09, "C14–C33": 1.6, "C14–Sb283": 2.2, "C15–Sb283": 2.08, "Si18–O271": 1.64, "C43–Sb283": 2.06}, "broken_bonds_angstrom": {"C14–O271": 2.63, "Si18–C33": 2.72}}]}}, {"charge": "0", "formation_energy_eV": {"HSE06": 5.7, "HISS": 5.79, "r²SCAN": 5.55}, "in_HSE06": {"net_spin_moment_mu_B": 1, "atoms": [{"atom": "Sb283", "bonds_angstrom": {"C14": 1.999, "C15": 2.05, "C10": 2.05, "C43": 2.083}, "bond_angles_degrees": [102.3, 107.5, 107.5, 108.1, 115.1, 115.8], "iao_charge": 1.52}, {"atom": "C14", "bonds_angstrom": {"Si25": 1.803, "Si18": 1.81, "Sb283": 1.999}, "bond_angles_degrees": [108.8, 111.2, 121.2], "iao_charge": -0.9, "iao_charge_in_the_clean_stack": -0.57}, {"atom": "O271", "bonds_angstrom": {"Si214": 1.585}, "iao_charge": -0.87, "iao_charge_in_the_clean_stack": -0.67}], "new_bonds_angstrom": {"C10–Sb283": 2.05, "C14–Sb283": 2.0, "C15–Sb283": 2.05, "C43–Sb283": 2.08}, "broken_bonds_angstrom": {"C14–O271": 2.14}, "largest_move_of_a_host_atom_angstrom": {"within 5 Å": 0.78, "beyond": 0.4}, "hirshfeld_spins": {"C14": 0.39, "O271": 0.35}, "hyperfine_couplings_MHz": [{"atom": "C14", "isotope": "C-13", "isotropic": 233.0, "principal_values": [187.0, 188.5, 323.5]}, {"atom": "O271", "isotope": "O-17", "isotropic": -118.8, "principal_values": [-242.9, -57.5, -55.8]}, {"atom": "Sb283", "isotope": "Sb-121", "isotropic": -177.8, "principal_values": [-194.3, -174.1, -164.9]}, {"atom": "C40", "isotope": "C-13", "isotropic": 30.6, "principal_values": [27.0, 27.1, 37.8]}], "localised_orbitals": [{"eV": 1.06, "spin": "up", "filling": 1.0, "share_on_the_near_atoms": 0.81, "largest_shares": {"C14": 0.43, "O271": 0.26}}, {"eV": 3.52, "spin": "down", "filling": 0.0, "share_on_the_near_atoms": 0.65, "largest_shares": {"C14": 0.26, "O271": 0.22, "Si25": 0.05}}], "included_correction_for_periodic_images_eV": 0.0, "near_atoms_angstrom": {"Sb283": [0.0, 0.0, 0.0], "C14": [1.4, -1.37, -0.38], "C15": [0.43, 1.89, -0.65], "C10": [-1.89, -0.46, -0.64], "C43": [-0.02, 0.05, 2.08], "O271": [1.81, -0.56, -2.32], "O262": [-0.46, 0.38, -2.95], "Si23": [-2.19, -2.19, 0.01], "Si18": [3.01, -0.71, 0.11], "Si204": [0.28, 1.8, -2.51], "Si30": [2.14, 2.26, 0.09], "Si196": [-1.84, -0.37, -2.51], "Si25": [0.87, -3.01, 0.13], "Si56": [-0.45, -1.72, 2.61], "Si26": [-3.07, 0.82, 0.04], "Si57": [-1.31, 1.31, 2.58], "Si59": [1.73, 0.52, 2.63], "Si214": [2.55, -1.86, -2.86]}}, "change of HSE06's formation energy in a cell of twice the area, eV": 0.0, "higher_forms_without_the_electronic_search": {"HSE06": [{"eV_higher": 0.08, "net_spin_moment_mu_B": 1, "new_bonds_angstrom": {"C10–Sb283": 2.04, "C14–Sb283": 1.98, "C15–Sb283": 2.05, "Si18–O271": 1.86, "C43–Sb283": 2.06}, "broken_bonds_angstrom": {"C14–O271": 2.21}}], "r²SCAN": [{"eV_higher": 0.08, "net_spin_moment_mu_B": 1, "new_bonds_angstrom": {"C10–Sb283": 2.04, "C14–Sb283": 1.98, "C15–Sb283": 2.06, "Si18–O271": 1.84, "C43–Sb283": 2.07}, "broken_bonds_angstrom": {"C14–O271": 2.24}}, {"eV_higher": 0.19, "net_spin_moment_mu_B": 1, "new_bonds_angstrom": {"C10–Sb283": 2.14, "C14–C33": 1.54, "C14–Sb283": 2.36, "C15–Sb283": 2.12, "Si18–O271": 1.64, "C43–Sb283": 2.12}, "broken_bonds_angstrom": {"C14–O271": 2.7, "Si18–C33": 2.76}}]}}, {"charge": "−1", "formation_energy_eV": {"HSE06": 6.55, "HISS": 7.02, "r²SCAN": 6.04}, "in_HSE06": {"net_spin_moment_mu_B": 0, "atoms": [{"atom": "Sb283", "bonds_angstrom": {"C14": 2.048, "C15": 2.048, "C10": 2.068, "C43": 2.132}, "bond_angles_degrees": [103.3, 106.1, 106.5, 111.0, 111.5, 117.5], "iao_charge": 1.49}, {"atom": "C14", "bonds_angstrom": {"Si25": 1.848, "Si18": 1.855, "Sb283": 2.048, "Si214": 2.072}, "bond_angles_degrees": [96.8, 104.1, 104.3, 113.1, 116.4, 121.5], "iao_charge": -1.04, "iao_charge_in_the_clean_stack": -0.57}, {"atom": "O271", "bonds_angstrom": {"Si204": 1.692, "Si214": 1.75}, "bond_angles_degrees": [147.2], "iao_charge": -0.92, "iao_charge_in_the_clean_stack": -0.67}], "new_bonds_angstrom": {"C10–Sb283": 2.07, "C14–Si214": 2.07, "C14–Sb283": 2.05, "C15–Sb283": 2.05, "C43–Sb283": 2.13, "Si204–O271": 1.69}, "broken_bonds_angstrom": {"C14–O271": 2.66}, "largest_move_of_a_host_atom_angstrom": {"within 5 Å": 1.66, "beyond": 0.48}, "included_correction_for_periodic_images_eV": 0.09, "near_atoms_angstrom": {"Sb283": [0.02, -0.01, -0.11], "C43": [0.0, 0.04, 2.02], "C10": [-1.93, -0.49, -0.6], "C15": [0.48, 1.89, -0.74], "C14": [1.48, -1.35, -0.64], "O262": [-0.46, 0.07, -2.76], "Si25": [0.91, -2.94, 0.11], "Si204": [0.66, 1.46, -2.65], "Si18": [3.02, -0.68, 0.16], "Si23": [-2.2, -2.21, 0.03], "Si56": [-0.44, -1.69, 2.59], "Si57": [-1.29, 1.31, 2.53], "Si30": [2.15, 2.29, 0.04], "Si196": [-1.92, -0.45, -2.47], "Si26": [-3.06, 0.82, 0.04], "Si59": [1.72, 0.55, 2.61], "O271": [1.84, 0.25, -2.73], "Si214": [2.22, -1.45, -2.57]}}, "change of HSE06's formation energy in a cell of twice the area, eV": 0.21, "higher_forms_without_the_electronic_search": {"r²SCAN": [{"eV_higher": 2.25, "net_spin_moment_mu_B": 0, "new_bonds_angstrom": {"C10–Sb283": 2.22, "C14–C33": 1.53, "C14–Sb283": 2.29, "C15–Sb283": 2.17, "Si18–O271": 1.65, "Si25–Sb283": 2.67, "C43–Sb283": 2.15}, "broken_bonds_angstrom": {"C14–O271": 2.75, "Si18–C33": 2.8}}, {"eV_higher": 2.66, "net_spin_moment_mu_B": 0, "new_bonds_angstrom": {"C10–Sb283": 2.09, "C14–Sb283": 2.1, "C15–Sb283": 2.21, "C43–Sb283": 2.11}}]}}], "to_add_to_HSE06's_formation_energies_eV": {"with Si from 4H-SiC that is in equilibrium with the element C": -0.55}, "charges_tried_and_not_held": {"r²SCAN": {"+4": "a hole lay in the stack's own filled states, wholly or in part", "+3": "a hole lay in the stack's own filled states, wholly or in part", "+2": "a hole lay in the stack's own filled states, wholly or in part"}}, "agreement_of_the_functionals": {"formation_energies_of_one_sign": "3 of 3"}, "run_times": ["r²SCAN relaxation in our DFT code (282 atoms): 48 s on 16 vCPUs (AMD EPYC).", "search of the defect's forms with the learned potential PET-MAD, 2 runs (282 atoms): 308 to 357 s each on 16 vCPUs (Intel Xeon).", "r²SCAN single point with a search for lower states in our DFT code (282 atoms): 100 s on 16 vCPUs (AMD EPYC).", "r²SCAN rough single points on the proposed forms in our DFT code, 3 runs (282 atoms): 73 to 131 s each on 16 vCPUs (AMD EPYC 9755, Intel Xeon Platinum 8488C).", "r²SCAN relaxation in our DFT code, 24 runs (282 atoms): 10 to 27 s each on one H100.", "relaxations with a learned potential, and not DFT, 5 runs (282 atoms): 7 to 16 s each on one shared H100.", "r²SCAN single point with a search for lower states in our DFT code, 4 runs (282 atoms): 13 to 20 s each on one H100.", "HSE06 relaxation in our DFT code (282 atoms): 221 s on 16 vCPUs (AMD EPYC).", "HSE06 single point with a search for lower states in our DFT code (282 atoms): 29 s on one H200.", "HSE06 relaxation in our DFT code, 7 runs (282 to 564 atoms): 15 to 64 s each on one H100.", "HSE06 single point with a search for lower states in our DFT code, 5 runs (282 atoms): 33 to 51 s each on one H100.", "HISS single point with a search for lower states in our DFT code, 3 runs (282 atoms): 46 to 53 s each on one H100.", "HISS single point with a search for lower states in our DFT code (282 atoms): 53 s on one H200.", "TASK single point with a search for lower states in our DFT code, 3 runs (282 atoms): 11 to 15 s each on one H100.", "TASK single point with a search for lower states in our DFT code (282 atoms): 84 s on 16 vCPUs (AMD EPYC).", "HSE06 relaxation in our DFT code (564 atoms): 32 s on one H200."]}